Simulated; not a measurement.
{"formula": "LiAsO3", "space_group": "R-3", "property": "large polarons", "method": {"name": "r²SCAN, by Fröhlich's model and Feynman's solution of it, from the band masses, the Born charges and the vibrations at Γ", "program": "dft", "known_error": "In our tests on six simple semiconductors and halides, the electrons' coupling lay within 20% of the value that follows from measurements in five (listed by Devreese, arXiv:cond-mat/0004497) and was half of it in CuCl (whose measured phonon we took from memory), and holes, edges of d or f bands and compounds of Pb, Bi or Po weren't tested."}, "notes": ["Spin–orbit coupling is left out. Where an edge is made of the levels of As, other than s levels, it can change that carrier's mass severalfold, and the other values change with the mass.", "Masses are in electron masses, at the polar phonons' energy from each band edge, and α is the Fröhlich coupling. The model leaves out short-range forces, which can trap a carrier whatever its α.", "Here k is in the reciprocal vectors of the cell that is given.", "The remaining notes are on the crystal's structure and ground state.", "The gap in r²SCAN is typically 20 to 30% too narrow, by our tests."], "caution": "The crystal's structure or ground state is in some doubt; see the notes after the results.", "structure": {"cell": {"a": 4.814, "c": 14.187}, "sites": [["Li", "6c", 0, 0, 0.134], ["As", "6c", 0, 0, 0.3387], ["O", "18f", 0.0079, 0.3762, 0.9274]], "relaxed_in": "r²SCAN", "starting_structure": "a measured one from the Crystallography Open Database"}, "values": {"electron_frohlich_coupling": 1.96, "electron_polaron_binding_meV": 168, "electron_polaron_mass_m_e": 0.84, "hole_frohlich_coupling": 6.33, "hole_polaron_binding_meV": null, "hole_polaron_mass_m_e": null, "mean_longitudinal_polar_phonon_meV": 84}, "ground_state": {"method": "r²SCAN", "program": "dft", "energy_above_hull_meV_per_atom": 0, "magnetic_order": "none"}, "notes_on_the_results": {"notes": ["ε∞ is 3.34 and ε₀ is 10.1, and 1/ε∞ − 1/ε₀, as a mean over directions, is 0.202. The longitudinal polar modes that screen most lie between 57 and 96 meV.", "Electrons, at Γ: the conductivity mass is 0.58, and α uses ⟨√m⟩² = 0.56. Summed over the polar modes, α is 1.96, and with a mean phonon of 84 meV the length √(ħ/2mω) is 9.0 Å. The polaron is bound by 168 meV, and its mass is 0.84.", "Holes, at a point near k = (0.22, 0.11, 0.11): the conductivity mass is 5.7, and α uses ⟨√m⟩² = 6.2. Summed over the polar modes, α is 6.33, and with a mean phonon of 85 meV the length √(ħ/2mω) is 2.7 Å. The polaron is bound by 608 meV, and its mass is 70. With the band's anisotropy, the coupling adds to the polaron's mass, to first order, as α = 7.66 would in a round band. By direction and band, the masses run from about 2.4 to 20 or more, so one mass stands for them only roughly. The polaron's binding and mass count as no value, since so strongly coupled a carrier may well trap itself and hop, which a large polaron's model doesn't describe.", "Each band within 0.12 eV of an edge is calculated out to 0.4 Å⁻¹ from it, and interpolated smoothly between the calculated directions. The conductivity mass is from the carriers' mean squared speed in those bands, by Boltzmann's weights. Their kT is set to two fifths of the phonons' energy, so that a parabolic band's current would be carried at that energy.", "For the coupling and the range of masses, a band is taken as a parabola in each direction, which understates α and the polaron's mass where it flattens further out. Where it doesn't reach the phonons' energy, the parabola is fitted where it comes nearest to that, and is rough. In the coupling, a split-off band counts by its Boltzmann factor at 300 K, or is left out if it's over 0.04 eV away and flat in some direction. A polaron's mass is the conductivity mass times the factor that Feynman's whole solution gives for the ellipsoid that best fits its band.", "The remaining notes are on the crystal's structure and ground state.", "Learned potentials relaxed some other structures of this formula and put them higher, and DFT didn't calculate them, so one may still be lower."]}, "run_times": {"this_property": ["r²SCAN DFPT Γ-point phonons, permittivity and Born charges with their ground state (10 atoms, 100 k-points, further k-points of its own for the field's response): 13 s on 16 vCPUs (AMD EPYC).", "r²SCAN single point with band energies, 2 runs (10 atoms, 100 k-points): 5 s (bands at 1 k-point) and 10 s (bands at 77 k-points) on 4 vCPUs (AMD EPYC).", "r²SCAN single point with band energies (10 atoms, 100 k-points, bands at 393 k-points): 8 s on 16 vCPUs (AMD EPYC).", "Together these used 6.6 vCPU-minutes."]}}